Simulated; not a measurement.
{"step": "TiF4* + H* → TiF3* + HF*", "face": "γ-TiAl(110)", "about": "Part of a network of reactions for the thermal atomic layer deposition of TiAl on itself. The slab was cut from the crystal at rev-vdW-DF2's lattice (a = 2.808, c = 4.064 Å), and is 8.4 Å thick, with its lowest 57% of atoms held and Al outermost. Its indices are those of the usual four-atom cell, whose a is √2 times that one. In rev-vdW-DF2 it had the lowest surface energy, by only 1 to 3%, of 8 endings of 5 low-index faces that aren't polar, each in its smallest cell, at chemical potentials midway between those of the film's equilibria with its two neighbouring solids. In rev-vdW-DF2's tests of this slab with Cl, CO and an adatom, a finer k-mesh than the energies' moved an energy of adsorption by up to 0.02 eV (1.3%), a wider cell (where the site was the same) by 0.02 eV (1.4%), and more held layers by 0.09 eV (6.0%), where the percentages are of those energies' mean size. The film is taken to be this form of the crystal, though it may grow in another, or be amorphous. The clean slab has no moment in rev-vdW-DF2, but r²SCAN+rVV10 has a magnetic state that is 5 meV an atom lower, which isn't used.", "method": "Plane-wave PAW DFT in our DFT code. rev-vdW-DF2 made the structures and vibrations, from starts that learned potentials proposed, and r²SCAN+rVV10, optB88-vdW and RPBE are single points on those structures. optB88-vdW is close kin to rev-vdW-DF2, so their agreement shows little, and RPBE has no dispersion, so it binds large fragments too weakly. A star marks what is adsorbed. Each fragment is alone in its cell on a clean face, where a film that grows is crowded and rough. Energies are electronic, with no zero-point energy unless they say so. The slab is Al48Ti36, with its lowest 48 atoms held, in a cell of 1.37 nm² by 25 Å, with a dipole correction. Its k-mesh is 2×2 shifted for structures and 3×3 for energies, which are extrapolated from a Gaussian smearing of 0.2 eV. Each energy had a search for lower electronic states. rev-vdW-DF2's also tested for a magnet, and the other methods have spin only where it found one. Wavenumbers are with the slab held still, so by the reduced mass the stretch of a bond to one of its atoms is too low, by up to about half where that atom is much the lighter. Reactants and products are each at their lowest found, and apart, from runs that aren't among those timed here. For a metal complex that any cycle doses, a whole silane, H2, O2, O3 and N2O, that is only among the forms in which it lands from the gas. Atoms count as bonded within 1.22 times the sum of their covalent radii plus 0.1 Å, and hollows of different stacking aren't told apart.", "search": "The learned potential PET-MAD began 36 scans and 80 guesses with the bonds half made, and refined the lowest, which it also tried at 24 other places. Another learned potential climbed from 32 copies of the lowest tops. DFT tried 2 of the lowest paths, and a lower one may exist. Moves between sites and conformers are taken to be faster than the step. One calculator jumped between all these structures, which is the likely cause of any warning on its trajectory's energy.", "known_errors": ["Against 15 barriers of small molecules on Ru, Rh, Ir and NiAl, derived from measurements (three are those of functionals that match molecular beams, one of them RPBE), the mean absolute error was 0.41 eV (46% of the mean size) in rev-vdW-DF2, 0.50 (55%) in r²SCAN+rVV10, 0.35 (39%) in optB88-vdW and 0.16 (18%) in RPBE. On average rev-vdW-DF2 put the 7 from the gas 0.56 eV (77%) too low, the 5 splittings on the surface 0.29 eV (31%) too low and the 3 recombinations 0.28 eV (22%) too high. In rev-vdW-DF2, 29 differences between them of over 0.2 eV (0.87 on average) were 58% off, and 86% had the right sign. So rev-vdW-DF2 missed our pass mark (0.2 eV and 25%, with differences under 50% off and 85% right in sign). RPBE met it. Trends between faces are barely tested. No measured case had a halogen, a precursor or a large ligand, or was on Mo or a silicide.", "In all 26 whole reactions that were checked against tabulated enthalpies (of metal halides, carbonyls and RuO₄), all four methods put the way from the gaseous precursor to the film too far uphill, by a mean 1.6 to 1.9 eV a molecule (47% to 57% of the mean size). Their spread doesn't show this error, and how it's shared among the steps is unknown.", "A random 162 steps were searched again on PET-MAD alone, about three times as hard and from another seed. In rev-vdW-DF2 its top was over 0.1 eV lower (about 14% of a typical barrier) in 24, and that much higher in 11. Only 10 of the lower ones were converged saddles that lead to the products, and those were at most 0.5 eV lower.", "As a test of the program alone, VASP made r²SCAN+rVV10 single points on the same structures for 1099 steps of smaller fragments without spin. Its barriers differed from our DFT code's by a mean 0.004 eV (0.6% of their mean size), and by at most 0.03."], "outcome": "The top is a saddle that was converged on DFT's forces, with a negative curvature along its mode. DFT relaxations from its two sides gave the structures before and after it. Those could stop at 0.05 eV/Å, so either may be a shelf and no true minimum.", "top_above_the_reactants_eV": {"rev-vdW-DF2": 2.65, "r²SCAN+rVV10": 2.86, "optB88-vdW": 2.75, "RPBE": 2.49, "range": "0.37 eV, 14% of their mean size (0.21 eV without RPBE)"}, "reaction_energy_eV": {"rev-vdW-DF2": 2.63, "r²SCAN+rVV10": 2.87, "optB88-vdW": 2.71, "RPBE": 2.24, "range": "0.63 eV, 24% of their mean size (0.24 eV without RPBE)", "signs": "agree"}, "rates": {"about": "By transition-state theory, at kT/h over the highest in free energy of the top and the two sides, with no tunnelling, diffusion or count of equivalent paths. Where two fragments meet, a constant is per site, and is to be multiplied by both coverages. The adsorbate's atoms vibrate harmonically on a rigid slab, with imaginary modes and those under 50 cm⁻¹ raised to that, which understates the entropy of what is loosely bound.", "°C": [200, 300, 400], "forward": {"rev-vdW-DF2_zero_point_change_to_the_top_eV": -0.06, "rev-vdW-DF2_prefactor_over_the_top_at_300_°C_per_s": "4.0e+13", "log10_rate_constant_per_s": {"rev-vdW-DF2": [-14.1, -9.2, -5.8], "r²SCAN+rVV10": [-16.3, -11.0, -7.3], "optB88-vdW": [-15.2, -10.1, -6.5], "RPBE": [-12.4, -7.8, -4.6], "range": [3.9, 3.2, 2.7], "range_without_RPBE": [2.2, 1.8, 1.5]}}, "backward": {"rev-vdW-DF2_zero_point_change_to_the_top_eV": -0.07, "rev-vdW-DF2_prefactor_over_the_top_at_300_°C_per_s": "1.6e+11", "log10_rate_constant_per_s": {"rev-vdW-DF2": [11.8, 11.7, 11.6], "r²SCAN+rVV10": [12.2, 12.0, 11.8], "optB88-vdW": [11.7, 11.5, 11.5], "RPBE": [9.4, 9.6, 9.8], "range": [2.8, 2.4, 2.0], "range_without_RPBE": [0.5, 0.5, 0.3]}}}, "in_rev-vdW-DF2": {"apart": {"TiF4*": "Ti to 4 Al and 1 Ti; F to 1 Al (×4)", "H*": "H to 1 Al and 2 Ti", "TiF3*": "Ti to 4 Al and 1 Ti; F to 1 Al (×3)", "HF*": "no bond to the slab"}, "along_the_path": {"before": {"eV_against_the_top_on_the_structures_mesh": -2.69, "parting_Ti1–F2_Å": 2.02, "forming_F2–H6_Å": 2.96, "bonded": "Ti to 4 Al and 1 Ti; F to 1 Al (×4); H to 1 Al and 2 Ti"}, "top": {"eV_against_the_top_on_the_structures_mesh": 0.0, "parting_Ti1–F2_Å": 3.66, "forming_F2–H6_Å": 1.07, "bonded": "Ti to 4 Al and 1 Ti; F to 1 Al (×4)"}, "after": {"eV_against_the_top_on_the_structures_mesh": -0.01, "parting_Ti1–F2_Å": 3.73, "forming_F2–H6_Å": 0.98, "bonded": "Ti to 4 Al and 1 Ti; F to 1 Al (×4)"}}, "at_the_top": {"bonds_to_the_slab_Å": {"Ti1–Ti(s)": [2.58], "Ti1–Al(s)": [2.75, 2.81, 2.84, 2.98], "F2–Al(s)": [2.04], "F3–Al(s)": [1.87], "F4–Al(s)": [1.91], "F5–Al(s)": [1.89]}, "own_bonds_Å": {"Ti1–F3": 1.99, "Ti1–F4": 1.97, "Ti1–F5": 1.98, "F2–H6": 1.07}, "bader_charge_e": -1.85, "bader_charges_e": {"Ti1": 1.13, "F2": -0.82, "F3": -0.85, "F4": -0.85, "F5": -0.85, "H6": 0.39}, "work_function_eV": {"clean": 4.29, "with_it": 4.43}, "d_band_centre_of_the_bonded_atoms_when_clean_eV": 1.13, "largest_move_of_a_slab_atom_Å": 0.18, "wavenumbers_cm-1": "173i 107 116 123 142 144 169 194 208 274 281 315 424 433 485 582 630 1541", "structure_Å": "Ti1 0.00 0.00 1.36; F2 3.32 -1.50 1.69; F3 -1.44 1.27 1.87; F4 1.61 1.00 1.90; F5 -1.30 -1.40 1.87; H6 4.15 -1.49 1.00; Ti(s) 0.09 -0.10 -1.22; Al(s) 2.17 -1.55 0.01; Al(s) -1.98 -1.56 0.11; Al(s) 2.20 1.30 0.11; Al(s) -2.03 1.37 0.10"}}, "doubts": ["Some of these results are doubtful; see the notes after them."], "notes_on_the_results": {"doubts": ["TiF3* has a moment, but r²SCAN+rVV10 would make the whole slab a magnet. So that method ran without spin, and its energy includes rev-vdW-DF2's change with spin, of -0.01 eV.", "TiF3* has a moment in RPBE that differs from rev-vdW-DF2's by over 2 μB, so that energy may include the slab's own magnetism."]}, "run_times": ["a search for a fragment's poses with the learned potential PET-MAD (89 atoms): 943 s on 16 vCPUs (AMD EPYC).", "a search for a step's saddles with the learned potential PET-MAD (90 atoms): 4,616 s on 16 vCPUs (Intel Xeon).", "rev-vdW-DF2 search for a saddle and its ends in our DFT code, with the learned potential PET-MAD choosing the steps (90 atoms): 1,182 s on 16 vCPUs (Intel Xeon).", "rev-vdW-DF2 relaxation of a slab in our DFT code (84 atoms): 24 s on 16 vCPUs (AMD EPYC).", "rev-vdW-DF2 single point on a slab in our DFT code, with a search for lower electronic states, 3 runs (84 to 90 atoms): 22 to 644 s each on 16 vCPUs (AMD EPYC).", "r²SCAN+rVV10 single point on a slab in our DFT code, with a search for lower electronic states, 2 runs (84 to 90 atoms): 85 to 363 s each on 16 vCPUs (AMD EPYC, Intel Xeon).", "optB88-vdW single point on a slab in our DFT code, with a search for lower electronic states, 2 runs (84 to 90 atoms): 35 to 43 s each on 16 vCPUs (AMD EPYC).", "RPBE single point on a slab in our DFT code, with a search for lower electronic states, 2 runs (84 to 90 atoms): 26 to 41 s each on 16 vCPUs (AMD EPYC).", "searches for saddles and their ends with a learned potential, and not DFT (90 atoms): 41 s on one shared H100.", "rev-vdW-DF2 force constants of an adsorbate by finite differences in our DFT code (90 atoms): 442 s on 16 vCPUs (AMD EPYC)."]}